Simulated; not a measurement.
{"formula": "SrPtZn2", "space_group": "Cmcm", "property": "relaxed structure and formation energy", "method": {"name": "r²SCAN", "program": "our DFT code", "known_error": "On alloys and other crystals with few anions or none in our tests, it missed measured formation enthalpies by 0.05 eV per atom and volumes by 1.5% on average. Its competing phases and elements may have used any of our builds. Put on one zero, their energies agreed within 0.13 meV per atom in nine of ten, but about one magnetic run in fifty ended in another state."}, "notes": ["A learned potential took the relaxation's first steps, and DFT finished it. No distortion of lower symmetry was looked for, except any that an order of spins or orbitals brings, so the crystal may be unstable against one.", "The values with spin–orbit coupling rest on a further run, with no atom moved. All the others leave it out. In our tests on six compounds, our DFT code and VASP differed by 0.01 eV per atom on average in the coupling's effect on the formation energy.", "The hull is built from a list of measured and predicted phases of these elements, in the same method. Most of those were relaxed by a learned potential and then loosely by DFT, which in a few left the potential's cell as it was.", "In our tests the cohesive energies of 22 transition metals missed by 0.4 eV per atom on average, and a compound carries its elements' errors in proportion.", "The states at the Fermi level are averaged over about 0.1 eV.", "The formation energy is relative to fcc Sr (ferromagnetic in r²SCAN, unlike the real metal; the moments lower that metal by about 8 meV per Sr atom), fcc Pt and hcp Zn."], "structure": {"cell": {"a": 4.181, "b": 11.028, "c": 7.486}, "sites": [["Sr", "4c", 0, 0.0544, 0.25], ["Pt", "4c", 0, 0.7766, 0.25], ["Zn", "8f", 0, 0.3274, 0.0613]], "relaxed_in": "r²SCAN", "before_relaxation": {"source": "a calculated one from the Open Quantum Materials Database", "space_group": "Cmcm", "cell": {"a": 4.176, "b": 10.973, "c": 7.645}, "sites": [["Sr", "4c", 0, 0.055, 0.25], ["Pt", "4c", 0, 0.7753, 0.25], ["Zn", "8f", 0, 0.3315, 0.0583]]}}, "values": {"formation_energy_eV_per_atom": -0.621, "energy_above_hull_meV_per_atom": 12, "cohesive_energy_eV_per_atom": 3.23, "band_gap_eV": 0.0, "states_at_fermi_level_per_eV_per_atom": 0.47, "unenhanced_sommerfeld_coefficient_mJ_per_K2_per_mol_of_atoms": 1.1, "density_g_per_cm3": 7.96, "volume_Å3_per_atom": 21.57, "magnetic_order": "none", "formation_energy_with_spin_orbit_eV_per_atom": -0.601, "band_gap_with_spin_orbit_eV": 0.0, "states_at_fermi_level_with_spin_orbit_per_eV_per_atom": 0.46, "dimensions_of_bonding": 3, "is_polar": false, "nearest_neighbours_Å": {"Pt–Zn": 2.58, "Sr–Pt": 3.06}, "neighbours": {"Sr": "3 Pt (1 at 3.06 and 2 at 3.22 Å), 10 Zn (2 at 3.33, 4 at 3.39 and 4 at 3.55 Å) and 2 Sr at 3.93 Å", "Pt": "6 Zn (4 at 2.58 and 2 at 2.60 Å) and 3 Sr (1 at 3.06 and 2 at 3.22 Å)", "Zn": "3 Pt (2 at 2.58 and 1 at 2.60 Å), 3 Zn (1 at 2.83 and 2 at 2.85 Å) and 5 Sr (1 at 3.33, 2 at 3.39 and 2 at 3.55 Å)"}, "lowest_mixture_of_other_formulas": [{"formula": "SrPtZn", "space_group": "P6_3/mmc", "share_of_atoms": 0.536, "formation_energy_eV_per_atom": -0.778, "structure_is_from": "Alexandria"}, {"formula": "SrPt2Zn4", "space_group": "P4_2/mnm", "share_of_atoms": 0.25, "formation_energy_eV_per_atom": -0.633, "structure_is_by_analogy": true}, {"formula": "SrZn5", "space_group": "Pnma", "share_of_atoms": 0.214, "formation_energy_eV_per_atom": -0.26, "structure_is_from": "the Materials Project"}], "energy_above_that_mixture_meV_per_atom": 10}, "notes_on_the_results": {"notes": ["The crystal lies 12 meV per atom above another structure of this formula, one built by analogy with a form of CaPtZn₂, in space group Pnma. That structure has a formation energy of −0.632 eV per atom and 20.4 Å³ per atom, and is listed with 16 atoms in its primitive cell. On its own mesh of k-points, that structure's gap is zero in r²SCAN.", "The relaxed crystal is itself among the listed phases, one from OQMD.", "No lower state came from starting with parallel spins."]}, "run_times": {"relaxation_and_ground_state": ["The learned potential PET-MAD, first guess at the structure, which DFT may not use (8 atoms): 13 s on 4 vCPUs (Intel Xeon).", "Our DFT code, r²SCAN single point, 5 runs (8 atoms): from 17 s (240 k-points, light settings) to 60 s (540 k-points) on 4 vCPUs (Intel Xeon), summing to 3.1 min.", "Our DFT code, r²SCAN relaxation, 2 runs (8 atoms, 4 steps): 6 s (240 k-points) and 11 s (540 k-points) on 16 vCPUs (AMD EPYC).", "Our DFT code, r²SCAN single point with band energies (8 atoms, 300 k-points, bands at 244 k-points): 34 s on 16 vCPUs (Intel Xeon).", "Our DFT code, r²SCAN single point with density of states (8 atoms, 108 k-points, 864-point k-mesh for the density of states): 54 s on 4 vCPUs (Intel Xeon).", "Our DFT code, r²SCAN+SOC single point with density of states (8 atoms, 108 k-points, 864-point k-mesh for the density of states): 16 s on 16 vCPUs (AMD EPYC).", "Together these used 35 vCPU-minutes."]}}